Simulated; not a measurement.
{"title": "A matched pair for the selective deposition of Ru: RuO₄, with Si(nBu)(OH)₃ as the inhibitor, on TiN(100) and on SiO₂", "precursor": "RuO₄ [ruthenium tetroxide]", "inhibitor": "Si(nBu)(OH)₃ [butyltrihydroxysilane]", "co-reactant": "H₂ [hydrogen]", "series": ["Selective deposition: each precursor, after Si(nBu)(OH)₃ [butyltrihydroxysilane], on two surfaces. The first is bare TiN(100), and the second is amorphous SiO₂ with 4.1 OH per nm²", "Selective deposition: RuO₄ [ruthenium tetroxide], after each inhibitor, on two surfaces. The first is bare TiN(100), and the second is amorphous SiO₂ with 4.1 OH per nm²"], "method": "Plane-wave PAW DFT, on periodic slabs. Learned potentials quenched any glass and proposed the poses and paths, and r²SCAN+rVV10 refined the lowest, so it gives the structures, bond lengths and charges. The other functionals' energies are single points on those structures, with hybrids only where the slab has a gap. A lower pose or path may exist, and only a few sorts of first reaction were searched. On a layer those were up to three sorts at what is left of the surface, and one attack on the inhibitor.", "known_errors": "Such calculations failed our test of whether they predict a measured selectivity. A kinetic rule, which we fixed beforehand, turned their energies into a call of growth on one surface, on the other, or with no selectivity. It was right for 22 of 50 published cases (44%), where always saying “no selectivity” is right for 25. Of the 25 selective cases it got 6 and had 3 backwards, and it called 9 of the other 25 selective. Where all the functionals agreed it was right for 19 of 38. On 24 further cases it got 11, as does that same guess. This tests the slabs, the energies and that rule together, and says nothing of any one energy's accuracy. The simpler comparisons of rates that are given here weren't tested themselves, and neither they nor the methods' agreement should be read as a forecast of whether or where a film grows. Each surface is one small, ideal patch, which is taken to stay as it is. A rate is that of the most reactive site that was found, however scarce, so a face with few such sites can seem as reactive as one with many. Steps, grain boundaries, dirt, later reactions, the precursor's decomposition in the gas and the growth of nuclei are left out, so a ratio of first steps' rates isn't a film's selectivity. This method's transition states missed our check against measurements: r²SCAN+rVV10 put 18 of 19, mostly of small molecules on silicon and metals, lower against the gas than experiments do, and was off by 0.38 eV on average (76% of their mean size, or 3.7 decades in a rate at 250 °C), and rev-vdW-DF2 by 0.30 eV (59%). A second check judged r²SCAN+rVV10's mean errors by pass marks that we fixed beforehand. Its measurements are mostly of small molecules, and its desorptions mostly of weakly bound ones, near 200 K. The 55 free-energy barriers to desorption from metals were 22% off, mostly too high, which passes, but is no better than guessing one value for all (rev-vdW-DF2 was 30% off, mostly too low, and misses). Without Au and Ag r²SCAN+rVV10's error is 32%, which would miss. The 31 on bare oxides and graphite were 18% off, which passes (rev-vdW-DF2 was 29% off, and misses). The 20 prefactors of desorption were 1.5 decades off, mostly too high, which only just passes, but is no better than guessing one value for all. The 16 free-energy barriers to a first reaction on metals were 26% off, mostly too low, which misses (rev-vdW-DF2 was 26% off, mostly too low, and misses). The 14 free-energy barriers to a layer's decomposition on metals were 51% off, mostly too high, which misses, and is no better than guessing one value for all (rev-vdW-DF2 was 50% off, and misses). The worst was four times too high, in a perfect layer that left its fragments no free site, and 3 more layers gave no value. The 10 chances that a precursor reacts at a collision were 4.2 decades off, too high in 8, which misses, and is no better than guessing one value for all (rev-vdW-DF2 was 4.0 decades off, too high in 8, and misses). About half of those references are our estimates from the dose that saturates a face, whereas the calculation is for its best site. The 12 chances that H₂ or CH₄ reacts at a collision with a metal were 1.6 decades off, too high in 12, which passes (rev-vdW-DF2 was 1.0 decades off, too high in 10, and passes). The 43 full layers' densities were 27% off, which misses. On metals the outcome was right for 42 of 43 molecules that react on heating, and 18 of 27 that leave whole, which misses. Another 5 of its slowest cases hadn't ended. No rate was checked for a precursor of Mo, Ru or Hf, on a native oxide, or for any precursor on a layer. The SiO₂ slab isn't in its lowest form. The values here count from the slab as it was prepared, unless they say otherwise.", "definitions": "Energies are electronic ones, in eV, with no zero-point term. A binding energy, a top and a reaction energy count from the surface and the molecule apart, and are negative where they lie lower. A reaction's top is its highest saddle, or what stands in for one, and its products may lie higher still. Its barrier is that top above the whole molecule's bound state, as it's given. No barrier was searched between that state and the gas or a path's start, so the desorption barrier is taken as the binding's size. A reaction's values are those of the site where its path was followed, and its product may lie lower at another. A table of the fastest reaction's rates takes each method's own fastest at each temperature. But on a layer each reaction's way in from the gas was followed too, and gives the top where it's the harder step. A layer's loss counts from the intact layer, with any co-reactant apart. It's that of one of the better-held molecules, so a weaker one may go sooner, and the last ones later. A method that has no value for it is given r²SCAN+rVV10's in the fates. Those and the uptakes are a freshly dosed layer's, before any co-reactant. A star marks what is bound to the surface, and ·H a molecule or ligand that has taken up a hydrogen.", "rates": {"about": "Rates are by transition-state theory, from each named method's energies on r²SCAN+rVV10's structures, with a value for each temperature. The spread is the range of the methods' logarithms. rev-vdW-DF2 and optB88-vdW are close kin, so their agreement shows little. Gases are ideal, with their translation, rigid rotation, symmetry number and spin. Calculated vibrations are r²SCAN+rVV10's harmonic ones, of the whole molecule and of the surface's light atoms that it engages. A small imaginary one counts as real, and any under 50 cm⁻¹ is raised to that. Vibrations from the clean face are r²SCAN+rVV10's harmonic ones for the same sort of state without the inhibitor, so they leave out any entropy that crowding takes. Estimated vibrations come from a rule of ours, which turns a gas's rigid motions into soft vibrations and is fitted to calculated ones, so their prefactors are only typical ones. On 919 calculated states, most of them outside that fit, it misses the free energy's thermal part by 12% on average (about 13-fold in a rate at 280 °C), and by far more with bulky ligands, so it's shifted to match a like calculated state where there is one. Every site is taken to cover 0.2 nm², to match the calculated one, to ignore its neighbours and to trap each molecule that strikes it while it's empty. Desorption follows from that by detailed balance. “At once” marks a constant over kT/h, about 10¹³ s⁻¹, where this theory fails and no spread is given. A reaction's rate is how fast an unreacted site is converted for good, if that were its only reaction. A product can fall back until its by-product leaves, or until a further step uses it up, which is assumed to take a second. Only the time that a site spends unreacted is counted, so a rate can exceed that step's. A layer's group that leaves as a molecule counts as lost only once it's in the gas. An H atom that splits off an arriving molecule on a metal is assumed not to return. The rate includes the wait for a molecule, so it can't exceed the collisions, and methods that all reach that limit may still differ on the barrier. Tunnelling, other conformers and a weakly bound molecule's free gliding are left out, so the spread isn't the whole error. These are single steps on an ideal face, and not rates of growth.", "celsius": [150, 250, 350], "pressures_Pa": {"precursor": 10, "inhibitor": 100, "co-reactant": 100}}, "surfaces": {"TiN(100)": {"is": "bare TiN(100)", "work_function_eV": {"r²SCAN+rVV10": 2.79}}, "SiO₂": {"is": "amorphous SiO₂ with 4.1 OH per nm²", "note": "This is one patch of 1.5 nm² of one glass, whose sites differ from each other and from other patches'. It has strained small rings, and hollows about 5 Å deep.", "slab's_band_edges_from_the_vacuum_eV": {"r²SCAN+rVV10": {"highest_filled": -8.15, "lowest_empty": -1.93}, "HSE06-D3(BJ)": {"highest_filled": -9.09, "lowest_empty": -1.75}}}}, "precursor_on_the_clean_surfaces": {"TiN(100)": {"cell": "1.16 nm², 104 atoms before the gas, 3×3 k-points and 540 eV", "doubts": ["Some of these results are doubtful; see the notes after them."], "whole_molecule": {"held_by": "4 bonds between its O and the face's Ti and 1 bond between its Ru and the face's N", "shortest_distances_Å": {"its O to the face's Ti": 1.73, "its Ru to the face's N": 1.98}, "its_most_stretched_bond": "Ru–O, by 22%", "bader_charge_of_the_bound_molecule_e": -2.63, "binding_energy_eV": {"r²SCAN+rVV10": -8.75, "rev-vdW-DF2": -7.29, "optB88-vdW": -7.72, "spread": "1.46 eV (17%)"}, "vibrations": "calculated", "desorption": {"log10_prefactor_per_second_at_250_C": 17.5, "log10_rate_constant_per_second": {"r²SCAN+rVV10": [-85.8, -66.1, -52.7], "rev-vdW-DF2": [-68.4, -51.9, -40.8], "optB88-vdW": [-73.5, -56.1, -44.3], "spread": [17.4, 14.2, 11.9]}}}, "fastest_reaction_by_r²SCAN+rVV10_at_250_C": {"equation": "RuO₄ → RuO₂* + O* + O*, in which further bonds part too", "doubts": ["Some of these results are doubtful; see the notes after them."], "sort": "scission of its Ru–O bond", "lengths_at_its_top_Å": {"Ru–O, parting": 2.93}, "bader_charge_of_the_gas's_atoms_at_its_end_e": -3.13, "reaction_energy_eV": {"r²SCAN+rVV10": -7.85, "rev-vdW-DF2": -6.43, "optB88-vdW": -6.95, "spread": "1.42 eV (18%)"}, "vibrations": "calculated", "log10_prefactor_per_second_at_250_C": 12.9, "notes_on_the_results": {"doubts": ["By r²SCAN+rVV10 at 250 °C its product mostly falls back, so its rate rests on the assumed further step, and would be higher if that is quicker.", "One of its bonds parts where no saddle was located, so its saddle is that of another stage.", "Bonds other than its own changed too, and the energies include that."]}}, "notes_on_the_results": {"doubts": ["The bound molecule has a bond far longer than in the gas (Ru–O, by 22%), so it's only loosely called whole."]}}, "SiO₂": {"whole_molecule": {"held_by": "no bond or hydrogen bond, going by distances", "shortest_distances_Å": {"its Ru to the face's O": 3.24}, "bader_charge_of_the_bound_molecule_e": -0.02, "binding_energy_eV": {"r²SCAN+rVV10": -0.64, "rev-vdW-DF2": -0.49, "optB88-vdW": -0.7, "HSE06-D3(BJ)": -0.7, "ωB97M-V": -0.62, "spread": "0.21 eV (33%)"}, "vibrations": "calculated", "desorption": {"log10_prefactor_per_second_at_250_C": 15.2, "log10_rate_constant_per_second": {"r²SCAN+rVV10": [8.9, 10.1, 10.9], "rev-vdW-DF2": [10.6, 11.5, 12.1], "optB88-vdW": [8.2, 9.5, 10.4], "HSE06-D3(BJ)": [8.2, 9.6, 10.5], "ωB97M-V": [9.1, 10.3, 11.1], "spread": [2.4, 2.0, 1.7]}}}, "fastest_reaction_by_r²SCAN+rVV10_at_250_C": {"equation": "O–H* + RuO₄ → O–RuO₃(OH)*", "doubts": ["Some of these results are doubtful; see the notes after them."], "sort": "addition of the face's O–H to its oxo ligand", "lengths_at_its_top_Å": {"O–H, parting": 1.39, "H–O, forming": 1.07, "Ru–O, forming": 2.22}, "bader_charge_of_the_gas's_atoms_at_its_end_e": -0.1, "reaction_energy_eV": {"r²SCAN+rVV10": 0.51, "rev-vdW-DF2": 0.62, "optB88-vdW": 0.41, "HSE06-D3(BJ)": 0.64, "ωB97M-V": 0.67, "spread": "0.26 eV (51%)"}, "vibrations": "calculated", "log10_prefactor_per_second_at_250_C": 11.0, "notes_on_the_results": {"doubts": ["By r²SCAN+rVV10 at 250 °C its product mostly falls back, so its rate rests on the assumed further step, and would be higher if that is quicker."]}}}}, "inhibitor_on_the_clean_surfaces": {"TiN(100)": {"cell": "1.16 nm², 104 atoms before the gas, 3×3 k-points and 540 eV", "whole_molecule": {"held_by": "1 bond between its Si and the face's N and 3 bonds between its O and the face's Ti", "shortest_distances_Å": {"its Si to the face's N": 1.77, "its O to the face's Ti": 2.15}, "its_most_stretched_bond": "Si–O, by 12%", "bader_charge_of_the_bound_molecule_e": 0.0, "binding_energy_eV": {"r²SCAN+rVV10": -2.17, "rev-vdW-DF2": -1.76, "optB88-vdW": -1.92, "spread": "0.41 eV (19%)"}, "vibrations": "calculated", "desorption": {"log10_prefactor_per_second_at_250_C": 21.5, "log10_rate_constant_per_second": {"r²SCAN+rVV10": [-3.1, 1.6, 4.8], "rev-vdW-DF2": [1.7, 5.5, 8.1], "optB88-vdW": [-0.1, 4.1, 6.9], "spread": [4.8, 3.9, 3.3]}}}, "fastest_reaction_by_r²SCAN+rVV10_at_250_C": {"equation": "Si(nBu)(OH)₃ → C₄H₁₁O₃Si* + H*, by O–H scission, with the H going to the face's N", "doubts": ["Some of these results are doubtful; see the notes after them."], "sort": "scission of its O–H bond at the face's N", "lengths_at_its_top_Å": {"O–H, parting": 1.16, "H–N, forming": 1.37}, "bader_charge_of_the_gas's_atoms_at_its_end_e": -0.38, "reaction_energy_eV": {"r²SCAN+rVV10": -2.06, "rev-vdW-DF2": -1.69, "optB88-vdW": -1.92, "spread": "0.37 eV (18%)"}, "vibrations": "calculated", "log10_prefactor_per_second_at_250_C": 14.3, "notes_on_the_results": {"doubts": ["By r²SCAN+rVV10 at 250 °C its H could return within a second, so its rate holds only if that H is carried off."]}}, "other_reactions": [{"equation": "Si(nBu)(OH)₃ → Si(nBu)(OH)₂* + OH*", "r²SCAN+rVV10": {"reaction_energy_eV": -1.64}, "notes_on_the_results": {"doubts": ["At 250 °C its product mostly falls back."]}}]}, "SiO₂": {"whole_molecule": {"held_by": "2 hydrogen bonds between its O and the face's H and 1 hydrogen bond between its H and the face's O", "shortest_distances_Å": {"its O to the face's H": 1.68, "its H to the face's O": 1.81}, "bader_charge_of_the_bound_molecule_e": 0.05, "binding_energy_eV": {"r²SCAN+rVV10": -1.39, "rev-vdW-DF2": -1.3, "optB88-vdW": -1.59, "HSE06-D3(BJ)": -1.47, "ωB97M-V": -1.37, "spread": "0.29 eV (21%)"}, "vibrations": "calculated", "desorption": {"log10_prefactor_per_second_at_250_C": 20.2, "log10_rate_constant_per_second": {"r²SCAN+rVV10": [4.9, 7.9, 9.8], "rev-vdW-DF2": [5.9, 8.6, 10.5], "optB88-vdW": [2.5, 5.9, 8.2], "HSE06-D3(BJ)": [3.9, 7.0, 9.1], "ωB97M-V": [5.1, 8.0, 10.0], "spread": [3.4, 2.7, 2.3]}}}, "fastest_reaction_by_r²SCAN+rVV10_at_250_C": {"equation": "Si(nBu)(OH)₃ → C₄H₁₁O₃Si* + H*, by O–H scission, opening one of the face's Si–O bonds", "doubts": ["Some of these results are doubtful; see the notes after them."], "sort": "scission of its O–H bond", "lengths_at_its_top_Å": {"O–H, parting": 1.17, "O–Si, parting": 1.9, "H–O, forming": 1.25, "O–Si, forming": 1.75}, "bader_charge_of_the_gas's_atoms_at_its_end_e": -0.15, "reaction_energy_eV": {"r²SCAN+rVV10": -1.78, "rev-vdW-DF2": -1.49, "optB88-vdW": -1.77, "HSE06-D3(BJ)": -1.81, "ωB97M-V": -1.77, "spread": "0.32 eV (18%)"}, "vibrations": "calculated", "log10_prefactor_per_second_at_250_C": 13.4, "notes_on_the_results": {"doubts": ["By r²SCAN+rVV10 at 250 °C its product mostly falls back, so its rate rests on the assumed further step, and would be higher if that is quicker.", "Its reaction energy is that of a lower form of the product, to which no way was calculated."]}}, "other_reactions": [{"equation": "O–H* + Si(nBu)(OH)₃ → O–Si(nBu)(OH)₂* + H₂O", "r²SCAN+rVV10": {"reaction_energy_with_the_by_product_in_the_gas_eV": -0.87, "the_same_with_the_product_settled_to_a_lower_form_which_the_rates_do_not_use_eV": -1.05}}, {"equation": "OH* + Si(nBu)(OH)₃ → C₄H₁₁O₃Si* + H₂O", "r²SCAN+rVV10": {"reaction_energy_with_the_by_product_in_the_gas_eV": -0.67}}]}}, "inhibitor_layers": {"TiN(100)": {"form": "a layer of SiC₄H₁₁O₃ from Si(nBu)(OH)₃, held by O–Ti bonds (Si(nBu)(OH)₃ → SiC₄H₁₁O₃* + ½ H₂)", "doubts": ["Some of these results are doubtful; see the notes after them."], "molecules_in_the_cell": 10, "molecules_per_nm2": 5.6, "height_Å": 8.9, "bonds_to_the_face": {"O–Ti": {"for_each_molecule": 2.0, "mean_Å": 2.04}}, "share_of_the_face_hidden_from_above": 1.0, "widest_opening_from_above_Å": 0.0, "widest_opening_with_one_missing_Å": 1.0, "energy_of_adding_the_first_eV": {"r²SCAN+rVV10": -2.64, "rev-vdW-DF2": -2.26, "optB88-vdW": -2.54, "spread": "0.38 eV (14%)"}, "loss_by_heat": {"equation": "2 SiC₄H₁₁O₃* → SiC₄H₁₂O₃* + C₄H₁₀ + SiO₃*", "doubts": ["Some of these results are doubtful; see the notes after them."], "reaction_energy_eV": {"r²SCAN+rVV10": 1.38, "rev-vdW-DF2": 1.27, "optB88-vdW": 1.21, "spread": "0.17 eV (12%)"}, "vibrations": "calculated and estimated", "log10_rate_of_crossing_its_top_per_molecule_per_second": {"r²SCAN+rVV10": [-7.1, -3.2, -0.5], "rev-vdW-DF2": [-5.9, -2.2, 0.3], "optB88-vdW": [-6.2, -2.5, 0.1], "spread": [1.2, 1.0, 0.8]}, "notes_on_the_results": {"doubts": ["By r²SCAN+rVV10 at 250 °C its product mostly falls back, so its rate of crossing is an upper limit on its decomposing by this path.", "Bonds other than its own changed too, and the energies include that.", "In 2 SiC₄H₁₁O₃* → SiC₄H₁₂O₃* + C₄H₁₀ + SiO₃* nothing was followed to the gas. Its products lie where the path ended, which may be far above their lowest places. So the molecule may decompose nearly as fast as it crosses that top."]}}, "loss_by_H₂": {"equation": "C₄H₁₁O₃Si* + H₂ → Si(nBu)(OH)₃ + H*", "doubts": ["Some of these results are doubtful; see the notes after them."], "reaction_energy_with_the_by_product_in_the_gas_eV": {"r²SCAN+rVV10": 3.18, "rev-vdW-DF2": 2.7, "optB88-vdW": 3.02, "spread": "0.48 eV (15%)"}, "vibrations": "calculated", "log10_rate_per_molecule_per_second": {"r²SCAN+rVV10": [-30.7, -24.0, -19.5], "rev-vdW-DF2": [-30.7, -24.0, -19.5], "optB88-vdW": [-31.1, -24.4, -19.8], "spread": [0.4, 0.4, 0.3]}, "notes_on_the_results": {"doubts": ["A stretch of its way has no located saddle, and a higher one may lie there."]}}, "notes_on_the_results": {"doubts": ["The program warned of the cell with 6 molecules (density in vacuum).", "The program warned of the cell with 7 molecules (density in vacuum).", "The program warned of the cell with 8 molecules (density in vacuum).", "The program warned of the cell with 9 molecules (density in vacuum).", "The program warned of the cell with 10 molecules (density in vacuum).", "The program warned of the layer with a hole (density in vacuum)."]}}, "SiO₂": {"form": "a layer of SiC₄H₁₁O₂ from Si(nBu)(OH)₃, held by Si–O bonds, in place of some of the face's H (Si(nBu)(OH)₃ + H* → SiC₄H₁₁O₂* + H₂O)", "molecules_in_the_cell": 4, "molecules_per_nm2": 2.8, "height_Å": 4.8, "bonds_to_the_face": {"Si–O": {"for_each_molecule": 1.0, "mean_Å": 1.65}}, "hydrogen_bonds": {"its O–H to the face's O": {"for_each_molecule": 0.5, "mean_Å": 2.04}}, "share_of_the_face_hidden_from_above": 0.89, "widest_opening_from_above_Å": 2.5, "widest_opening_with_one_missing_Å": 3.5, "face's_protons_left_in_the_cell": {"O–H": 2}, "energy_of_adding_the_first_eV": {"r²SCAN+rVV10": -1.05, "rev-vdW-DF2": -0.99, "optB88-vdW": -1.16, "HSE06-D3(BJ)": -1.14, "ωB97M-V": -1.03, "spread": "0.17 eV (16%)"}, "loss_by_heat": {"equation": "C₄H₁₁O₃Si* + H* → Si(nBu)(OH)₃", "doubts": ["Some of these results are doubtful; see the notes after them."], "note": "In r²SCAN+rVV10 its top is crossed far faster than this, and the rate is set by the escape of what leaves.", "reaction_energy_with_the_by_product_adsorbed_eV": {"r²SCAN+rVV10": 1.65, "rev-vdW-DF2": 1.41, "optB88-vdW": 1.43, "HSE06-D3(BJ)": 1.68, "ωB97M-V": 1.61, "spread": "0.27 eV (16%)"}, "reaction_energy_with_the_by_product_in_the_gas_eV": {"r²SCAN+rVV10": 3.05, "rev-vdW-DF2": 2.75, "optB88-vdW": 3.1, "HSE06-D3(BJ)": 3.12, "ωB97M-V": 3.02, "spread": "0.37 eV (12%)"}, "vibrations": "calculated", "log10_rate_per_molecule_per_second": {"r²SCAN+rVV10": [-14.2, -7.5, -3.0], "rev-vdW-DF2": [-10.7, -4.7, -0.6], "optB88-vdW": [-14.8, -8.0, -3.4], "HSE06-D3(BJ)": [-15.1, -8.2, -3.6], "ωB97M-V": [-13.8, -7.2, -2.7], "spread": [4.4, 3.5, 3.0]}, "notes_on_the_results": {"doubts": ["A stretch of its way has no located saddle, and a higher one may lie there.", "One of its bonds parts where no saddle was located, so its saddle is that of another stage."]}}, "loss_by_H₂": {"equation": "C₄H₁₁O₂Si* + H₂ → C₄H₁₂O₂Si + H*", "reaction_energy_with_the_by_product_in_the_gas_eV": {"r²SCAN+rVV10": 2.25, "rev-vdW-DF2": 2.11, "optB88-vdW": 2.45, "HSE06-D3(BJ)": 2.19, "ωB97M-V": 2.26, "spread": "0.34 eV (15%)"}, "vibrations": "calculated", "log10_rate_per_molecule_per_second": {"r²SCAN+rVV10": [-27.3, -21.4, -17.3], "rev-vdW-DF2": [-26.5, -20.7, -16.8], "optB88-vdW": [-27.1, -21.2, -17.2], "HSE06-D3(BJ)": [-27.1, -21.2, -17.2], "ωB97M-V": [-28.5, -22.3, -18.2], "spread": [2.0, 1.6, 1.4]}}}}, "precursor_on_a_full_layer": {"TiN(100)": {"whole_molecule": {"held_by": "no bond or hydrogen bond, going by distances", "shortest_distances_Å": {"its O to an inhibitor's H": 2.3}, "height_of_its_Ru_above_the_undisturbed_layer's_highest_heavy_atom_Å": 2.3, "bader_charge_of_the_bound_molecule_e": -0.4, "binding_energy_eV": {"r²SCAN+rVV10": -0.63, "rev-vdW-DF2": -0.48, "optB88-vdW": -0.63, "spread": "0.15 eV (24%)"}, "vibrations": "estimated", "desorption": {"log10_prefactor_per_second_at_250_C": 15.4, "log10_rate_constant_per_second": {"r²SCAN+rVV10": [9.2, 10.4, 11.2], "rev-vdW-DF2": [11.0, 11.8, 12.4], "optB88-vdW": [9.2, 10.4, 11.2], "spread": [1.8, 1.4, 1.2]}}}, "fastest_reaction_by_r²SCAN+rVV10_at_250_C": {"equation": "[C₄H₁₀O₃Si]H* + RuO₄ → [C₄H₁₀O₃Si]ORuO₂(OH)*, where the inhibitor's group is in square brackets", "sort": "an attack at a C–H bond of the inhibitor's, whose carbon is bonded to C", "lengths_at_its_top_Å": {"C–H, parting": 1.53, "H–O, forming": 1.1, "C–O, forming": 2.39}, "reaction_energy_eV": {"r²SCAN+rVV10": -1.6, "rev-vdW-DF2": -1.24, "optB88-vdW": -1.37, "spread": "0.36 eV (23%)"}, "vibrations": "estimated", "log10_prefactor_per_second_at_250_C": 10.8}}, "SiO₂": {"whole_molecule": {"held_by": "no bond or hydrogen bond, going by distances", "shortest_distances_Å": {"its O to the face's Si": 3.18}, "height_of_its_Ru_above_the_undisturbed_layer's_highest_heavy_atom_Å": -2.8, "bader_charge_of_the_bound_molecule_e": -0.06, "binding_energy_eV": {"r²SCAN+rVV10": -0.47, "rev-vdW-DF2": -0.32, "optB88-vdW": -0.51, "HSE06-D3(BJ)": -0.48, "spread": "0.19 eV (40%)"}, "vibrations": "estimated", "desorption": {"log10_prefactor_per_second_at_250_C": 15.4, "log10_rate_constant_per_second": {"r²SCAN+rVV10": [11.1, 11.9, 12.5], "rev-vdW-DF2": [12.9, "at once", "at once"], "optB88-vdW": [10.7, 11.6, 12.2], "HSE06-D3(BJ)": [11.0, 11.9, 12.4], "spread": [2.2, null, null]}}}, "fastest_reaction_by_r²SCAN+rVV10_at_250_C": {"equation": "[C₄H₁₀O₂Si]H* + RuO₄ → [C₄H₁₀O₂Si]ORuO₂(OH)*, where the inhibitor's group is in square brackets", "sort": "an attack at a C–H bond of the inhibitor's, whose carbon is bonded to C and Si", "lengths_at_its_top_Å": {"C–H, parting": 1.44, "H–O, forming": 1.15, "C–O, forming": 2.36}, "reaction_energy_eV": {"r²SCAN+rVV10": -0.85, "rev-vdW-DF2": -0.56, "optB88-vdW": -0.73, "HSE06-D3(BJ)": -1.53, "spread": "0.97 eV (114%)"}, "vibrations": "calculated and estimated", "log10_prefactor_per_second_at_250_C": 12.3}, "other_reactions": [{"equation": "O–H* + RuO₄ → O–RuO₃(OH)*", "r²SCAN+rVV10": {"reaction_energy_eV": 0.77}, "notes_on_the_results": {"doubts": ["At 250 °C its product mostly falls back."]}}]}}, "precursor_on_a_layer_with_one_molecule_missing": {"SiO₂": {"doubts": ["Some of these results are doubtful; see the notes after them."], "whole_molecule": {"held_by": "hydrogen bonding of its O to the face's H", "shortest_distances_Å": {"its O to the face's H": 1.98}, "height_of_its_Ru_above_the_undisturbed_layer's_highest_heavy_atom_Å": -2.6, "bader_charge_of_the_bound_molecule_e": -0.05, "binding_energy_eV": {"r²SCAN+rVV10": -0.74, "rev-vdW-DF2": -0.52, "optB88-vdW": -0.74, "HSE06-D3(BJ)": -0.67, "spread": "0.22 eV (30%)"}, "vibrations": "estimated", "desorption": {"log10_prefactor_per_second_at_250_C": 15.4, "log10_rate_constant_per_second": {"r²SCAN+rVV10": [7.9, 9.4, 10.3], "rev-vdW-DF2": [10.5, 11.5, 12.1], "optB88-vdW": [7.9, 9.4, 10.3], "HSE06-D3(BJ)": [8.8, 10.1, 10.9], "spread": [2.6, 2.1, 1.8]}}}, "fastest_reaction_by_r²SCAN+rVV10_at_250_C": {"equation": "[C₄H₁₀O₂Si]H* + RuO₄ → [C₄H₁₀O₂Si]ORuO₂(OH)*, where the inhibitor's group is in square brackets", "doubts": ["Some of these results are doubtful; see the notes after them."], "sort": "an attack at a C–H bond of the inhibitor's, whose carbon is bonded to C", "lengths_at_its_top_Å": {"C–H, parting": 1.45, "H–O, forming": 1.13, "C–O, forming": 2.49}, "reaction_energy_eV": {"r²SCAN+rVV10": -1.53, "rev-vdW-DF2": -1.16, "optB88-vdW": -1.33, "HSE06-D3(BJ)": -2.24, "spread": "1.08 eV (71%)"}, "vibrations": "calculated and estimated", "log10_prefactor_per_second_at_250_C": 11.6, "notes_on_the_results": {"doubts": ["Its saddle wasn't followed down to the reactants and the products."]}}, "other_reactions": [{"equation": "O–H* + RuO₄ → O–RuO₃(OH)*", "r²SCAN+rVV10": {"reaction_energy_eV": 0.25}, "notes_on_the_results": {"doubts": ["At 250 °C its product mostly falls back."]}}], "notes_on_the_results": {"doubts": ["D3's coefficients for Ru switch near these structures, by a step of about 0.10 eV for each such atom, so HSE06-D3(BJ)'s values are less sure."]}}}, "comparison": {"about": "These are calculated steps on ideal slabs, and no forecast of whether or where a film grows, even where the methods agree. A rule that we built on such steps called 22 of 50 published cases of selective deposition rightly (44%), where always saying “no selectivity” gets 25. What follows comes from the same states as the rates above. The precursor's uptake is how often an empty site gains it for at least a second. Where the bound molecule stays that long, every collision is assumed to count, less any that a calculated saddle before that state turns back. Otherwise it's the collisions times the chance of its likeliest reaction that leaves its central atom there. It has a range where a product can fall back or carry that atom off, or where the whole molecule, if it ignored its neighbours, would fill most sites but leaves within a second, as the further step that uses that state up takes a second or no time. Where r²SCAN+rVV10 has a by-product leave within that second, its calculated exit is the further step, and gives no range. By our own criterion the inhibitor stays where a lone molecule takes the layer's form within 100 s at 100 Pa, and then can't return to the gas within a second. A form that loses an H to a metal, or an acidic one to a bare metallic nitride's N or a metal's adsorbed O (whose hop to the metal is assumed), stays instead unless it's over 0.2 eV uphill in free energy, with that H adsorbed or gone as H₂ at 0.1 Pa, and always where we lack the H's energy. The layer is then taken to be complete, unless heat removes one of its molecules, or takes one over the top of a scission on a metal (other than a β hydrogen's), within a second, which may only thin it, and the precursor then has no rate. Nor has it where a form that wouldn't last crosses such a top, or loses one of two fragments other than H, sooner than it returns to the gas. Otherwise, where no form stays the surface is taken to be clean, though a few molecules may still break there, and where only another form does, whose layer wasn't calculated, the precursor has no rate. A layer is full by our own cut-off on what a further molecule gains, and a missing molecule's site is as it was before the inhibitor came. Further bonds, cross-links and reactions of a molecule's leftover ligands are left out, and only a few sorts of loss were searched. A form that has given off a by-product is assumed not to return, though on a hydroxylated oxide it might, by taking a neighbouring OH's proton.", "the_inhibitor's_fate": {"TiN(100)": {"r²SCAN+rVV10": ["stays", "stays", "stays"], "rev-vdW-DF2": ["stays", "stays", "thins or decomposes"], "optB88-vdW": ["stays", "stays", "thins or decomposes"]}, "SiO₂": {"r²SCAN+rVV10": ["stays", "stays", "stays"], "rev-vdW-DF2": ["stays in another form", "reacts too slowly to stay", "reacts too slowly to stay"], "optB88-vdW": ["stays in another form", "stays", "stays"], "HSE06-D3(BJ)": ["stays in another form", "stays", "stays"], "ωB97M-V": ["stays in another form", "reacts too slowly to stay", "reacts too slowly to stay"]}}, "log10_of_the_precursor's_uptake_on_TiN(100)_over_that_on_SiO₂": {"without the inhibitor": {"r²SCAN+rVV10": ["11.3 to 23.4", "10.0 to 22.0", "9.1 to 21.1"], "rev-vdW-DF2": ["12.2 to 24.7", "10.7 to 23.1", "9.6 to 21.9"], "optB88-vdW": ["10.1 to 22.2", "9.0 to 21.1", "8.2 to 20.3"], "spread": [2.5, 2.0, 1.6]}}, "at_250_C": {"the inhibitor": "By r²SCAN+rVV10, on TiN(100) the inhibitor stays, and on SiO₂ it stays. On TiN(100) the layer's form lasts only if the H that it loses is carried off. On TiN(100) each of its molecules keeps a reactive group on its Si, whose further reactions are left out. On SiO₂ one more molecule would still lower the free energy, by about 0.3 eV, so a real layer may be denser, and may block better. On SiO₂ each of its molecules keeps a reactive group on its Si, whose further reactions are left out. By rev-vdW-DF2 and ωB97M-V, on SiO₂ it reacts too slowly to stay.", "without the inhibitor": "By r²SCAN+rVV10, on TiN(100) the precursor binds by 8.8 eV and stays, and is assumed to be taken up at every collision, which is an upper limit, as any barrier on its way in is left out. On TiN(100) its bound state already has a bond far longer than in the gas, and so is partly reacted. On SiO₂ the precursor is taken up by reacting (O–H* + RuO₄ → O–RuO₃(OH)*), at under 10^-10 s⁻¹, or at about 10^-6 s⁻¹ if that product, which can fall back, is used up at once. Its calculated uptake is at least tenfold faster on TiN(100) by all 3 methods."}}, "run_times": {"about": "Measured hours of all the calculations that this pair draws on, most of which other records share. A card is a GPU.", "programs": ["dft", "dft", "PET-MAD-S 1.6.0", "simple-dftd3 1.7"], "r²SCAN+rVV10": {"core_hours": 2423.72}, "rev-vdW-DF2": {"core_hours": 228.77}, "optB88-vdW": {"core_hours": 270.06}, "HSE06-D3(BJ)": {"core_hours": 77.71, "card_hours": 0.04}, "ωB97M-V": {"core_hours": 172.72, "card_hours": 0.07}, "searches, and other runs": {"core_hours": 1352.23, "card_hours": 0.3}}}